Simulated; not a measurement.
{"formula": "PbO2", "space_group": "Pbcn", "property": "point defect", "of": {"defect": "Sb on Pb's site"}, "method": {"name": "HSE06 supercell at one k-point, with the atoms held where r²SCAN left them after a search in PBEsol, and corrected for its size", "program": "VASP 6.6.1, with our DFT code for the band gap and the permittivities, and pydefect 0.10.1 for the correction", "known_error": "Twenty donors' levels were 0.13 eV from measured ones on average, but the eight deeper than 0.1 eV were 0.3 off and the worst 1.2; those tests had no host whose gap r²SCAN closes."}, "notes": ["Charges from +1 to −1 were calculated, in a supercell of 48 atoms whose images lie 9.5 Å apart. There, at one mean-value k-point, away from Γ, VASP relaxed ten defect structures with PBEsol, and then, with r²SCAN, the best at each charge that the defect held. A relaxation stops, often at its first step in the second functional, once it is predicted to gain under 4 meV more in the first or 8 meV in the second, and that gain is counted. One that runs out of steps may have up to 50 meV left. The size correction (after Kumagai and Oba) uses a static permittivity of 18 to 23 by axis, from our DFT code's perturbation theory with r²SCAN. That functional gives this crystal next to no gap, so the permittivity is a rough one, from a coarse k-mesh that avoids the points of high symmetry, and with the response to a field in HSE06.", "The values leave out spin–orbit coupling."], "caution": "Some of these results are doubtful; see the notes after them.", "structure": {"cell": {"a": 5.044, "b": 5.949, "c": 5.479}, "sites": [["Pb", "4c", 0, 0.179, 0.25], ["O", "8d", 0.2325, 0.0958, 0.5722]], "relaxed_in": "r²SCAN", "starting_structure": "a measured one from the Crystallography Open Database"}, "values": {"host_band_gap_eV": 0.2, "stable_charges": [1, 0], "further_charges_may_be_stable": true, "transition_levels": [{"charges": "+1/0", "above_valence_band_eV": null, "below_conduction_band_eV": null}]}, "ground_state": {"method": "r²SCAN", "program": "our DFT code", "energy_above_hull_meV_per_atom": 0, "magnetic_order": "none"}, "notes_on_the_results": {"notes": ["VASP then ran HSE06 on two of the defect's structures and on the perfect cell, with the atoms held. Those are the states that were stable in r²SCAN or might become so, and the hybrid hasn't tested any other charge. The valence-band top is the perfect cell's highest level, moved by r²SCAN's step from its k-point to the true top, and the gap of 0.2 eV is HSE06's by our DFT code.", "As the Fermi level rises through the gap, the defect's charge goes from +1 to 0. (+1/0) isn't settled: at a charge of 0, no state was found that holds its electron, but with a calculated band mass of 3.9 free-electron masses that would be bound too tightly for a hydrogen-like model. It isn't known whether the defect can turn negative.", "Counting from the valence-band top, the study from r²SCAN's energies, in the same gap, has (+1/0) not settled.", "At a charge of +1, it has 6 O at 1.99 to 2.06 Å, where Pb had 6 O at 2.14 to 2.24 Å.", "In HSE06 some of the charge is in a band at a charge of 0, so that state is left out.", "At a charge of −1 the extra electrons spread widely from each of the search's usual starting structures that settled in PBEsol, whose conduction band lies too low. So four distorted starting structures were relaxed again at a k-point where that band lies 1.04 eV higher. None gave a settled structure with those electrons localised in the gap. A DX centre isn't ruled out.", "These further numbers aren't settled. A state at a charge of 0 isn't counted, since some of the charge is in a band. If it is counted, then by HSE06's own states, at +1 and 0, (+1/0) lies 1.61 eV inside the conduction band. The energy of so spread an electron depends on the cell. At its one k-point, the perfect crystal's lowest empty level lies 1.94 eV above the conduction-band bottom, and the electron gains up to 0.20 eV by exchange with itself.", "With so narrow a gap in r²SCAN the bands are far from parabolic, so the band mass is rough, and so is a shallow level's depth. Only the nearest neighbours are listed, so longer bonds may be left out.", "In r²SCAN the crystal's bands meet or nearly do, so its step to the valence-band top is rough.", "Another form of this crystal is 2 meV per atom lower, so this one may be unstable to a distortion that this supercell can't hold.", "The remaining notes are on the crystal's structure and ground state.", "The ground state's bands, in r²SCAN, touch or overlap only slightly, and that functional can close a real gap."]}, "run_times": {"this_property": ["Our DFT code, r²SCAN single point (12 atoms, 54 k-points): 4 s on 4 vCPUs (AMD EPYC 9R45).", "Our DFT code, HSE06 single point with band energies, 3 runs (12 atoms, 108 k-points, bands at 4 k-points): 75 to 94 s each on 16 vCPUs (AMD EPYC), summing to 4.3 min.", "Our DFT code, r²SCAN single point with band energies (12 atoms, 108 k-points, bands at 4 k-points): 5 s on 4 vCPUs (AMD EPYC 9R45).", "Our DFT code, r²SCAN DFPT permittivity and Born charges with their ground state, stopped by an error (12 atoms, 54 k-points): 2.1 min on 16 vCPUs (AMD EPYC).", "Our DFT code, HSE06 DFPT permittivity and Born charges with their ground state (12 atoms, 54 k-points): 6.7 min on 16 vCPUs (Intel Xeon 6975P-C).", "Our DFT code, r²SCAN DFPT Γ-point phonons with their ground state (12 atoms, 54 k-points): 12 min on 16 vCPUs (Intel Xeon).", "pydefect, finite-size charge corrections, 10 runs: 1 to 3 s each on 4 vCPUs, summing to 20 s.", "Its runs, timed or not, include those on the perfect crystal, and the semilocal search for the defect's structures."]}}